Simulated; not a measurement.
{"subject": "Segregation of S in place of Al to the Σ5 (310)[001] symmetric tilt boundary of RhAl (CsCl type)", "series": ["Guests in place of Al at the Σ5 (310)[001] symmetric tilt boundary of RhAl (CsCl type), in which the guest changes", "S in place of Al at the grain boundaries of RhAl (CsCl type), in which the boundary changes"], "method": "Plane-wave PAW r²SCAN, at a cutoff of 450 eV, with no spin–orbit coupling, zero-point energy or entropy. The periodic cell has 156 sites and one guest for every 0.84 nm² of the boundary, 8.9 Å from its images. Its size is fixed, and its second boundary, whose atoms are held, is 12.7 Å away. The learned potential PET-MAD proposed forms at the boundary from 33 starts. r²SCAN relaxed 6 of those forms, mostly the likeliest to be lowest. The perfect crystal, in a cell of 128 sites, was searched likewise. Throughout, the perfect crystal included, the guest replaces one Al atom. It may prefer another sort of site, which isn't compared here. A guest beside a vacancy wasn't tried, and a large one may lie lower there. Relaxations ran to 0.015 eV/Å, looser than the program's default, on 5 k-points with a Gaussian smearing of 0.25 eV. Each energy is a single point on 27 k-points, at a smearing of 0.15 eV, with a search for lower electronic states, extrapolated to no smearing. In those the program solves a few k-points and interpolates to the rest, which isn't its default, and the search's trials take a coarser mesh. The other cells' meshes are about as dense. The other methods are such single points on r²SCAN's lowest structures, scaled to their own volume of RhAl: PBEsol (360 eV, lengths × 0.9977) and RPBE (360 eV, lengths × 1.0142). Neighbours are an element's atoms up to 1.25 times as far as its nearest. A segregation energy is a form's energy less that of the guest's lowest form in the perfect crystal, so a negative one means that the boundary binds it. Whether the guest would dissolve or precipitate isn't tested.", "known_errors": "In our tests on 6 cases in conducting compounds, twice the area moved the lowest segregation energy by 0.03 eV on average (3% of the mean size, and at most 0.05 eV), and the change in the work of separation by 0.02 eV on average (2% of the mean size, and at most 0.03 eV). Harder searches on other potentials found a form over 0.05 eV lower, in the bulk or at the boundary, in 1 of 20 random cases, and on the faces in 1 of 20. The wider cells were of NiAl, RuAl and TiN, the searches were in those, ZrN and TaN, and neither had a silicide or an antisite.", "lab_check": "Too few measurements could be compared to pass or fail our segregation energies in conducting compounds. Against the only one, a loosely measured free energy in NiAl, r²SCAN bound the guest too strongly, by 438% of the measured size.", "clean_boundary": {"method": "r²SCAN", "crystal": "CsCl type", "sigma": 5, "disorientation_deg": 36.87, "energy_J_m2": 1.503, "excess_volume_A": 0.47, "work_of_separation_J_m2": 3.5, "roomiest_hole_radius_A": 2.24, "roomiest_hole_radius_in_the_bulk_A": 1.67, "repeat_in_coincidence_cells": 1, "found_by": "A search of 1,000 trials on interatomic potentials, ranked by the learned PET-MAD, varied the grains' slide, the boundary's number of atoms and its repeat, at the crystal's composition. r²SCAN relaxed the lowest candidates, and this is the lowest of those that ended soundly, or the simplest that ties with it."}, "in_the_perfect_crystal": [{"form": "in place of Al", "r²SCAN": {"site_without_the_guest": {"neighbours": "8 Rh at a mean 2.58 Å and 6 Al at a mean 2.98 Å", "Voronoi_volume_A3": 13.2}, "guest_off_that_site_A": 0.36, "guest_to_neighbours_A": {"Rh": [2.39, 2.39, 2.4, 2.4, 2.85, 2.85, 2.86, 2.86], "Al": [2.68, 3.02, 3.02, 3.03, 3.03, 3.3]}, "guest_Voronoi_volume_A3": 13.4, "largest_move_of_the_host_A": 0.06, "guest_Bader_charge_e": -0.53}}], "at_the_boundary": [{"form": "in place of Al, 1.3 Å from the plane", "such_places_per_nm2": 7.13, "r²SCAN": {"site_without_the_guest": {"neighbours": "6 Rh at a mean 2.55 Å and 6 Al at a mean 2.90 Å", "Voronoi_volume_A3": 14.2}, "guest_to_neighbours_A": {"Rh": [2.36, 2.36, 2.49, 2.49], "Al": [2.4, 2.86]}, "guest_Voronoi_volume_A3": 14.5, "largest_move_of_the_host_A": 0.35, "guest_Bader_charge_e": -0.81, "segregation_energy_eV": -2.04}}, {"form": "off its site, 0.2 Å from the plane, with one Al site left empty 1.8 Å away", "such_places_per_nm2": 7.13, "r²SCAN": {"site_without_the_guest": {"neighbours": "8 Rh at a mean 2.64 Å and 5 Al at a mean 3.01 Å", "Voronoi_volume_A3": 14.4}, "guest_off_that_site_A": 1.83, "guest_to_neighbours_A": {"Rh": [2.3, 2.3, 2.41, 2.41, 2.41, 2.42], "Al": [2.54]}, "guest_Voronoi_volume_A3": 14.0, "largest_move_of_the_host_A": 0.28, "guest_Bader_charge_e": -0.64, "segregation_energy_eV": -1.94}}, {"form": "in place of Al, on the plane (the roomiest site)", "such_places_per_nm2": 3.56, "r²SCAN": {"site_without_the_guest": {"neighbours": "8 Rh at a mean 2.71 Å and 6 Al at a mean 3.10 Å", "Voronoi_volume_A3": 15.7}, "guest_off_that_site_A": 0.58, "guest_to_neighbours_A": {"Rh": [2.35, 2.35, 2.35, 2.35], "Al": [3.06, 3.07, 3.16, 3.16, 3.62, 3.63, 3.75, 3.75]}, "guest_Voronoi_volume_A3": 15.8, "largest_move_of_the_host_A": 0.11, "guest_Bader_charge_e": -0.42, "segregation_energy_eV": -1.83}}, {"form": "in place of Al, 3.1 Å from the plane (the tightest site)", "such_places_per_nm2": 7.13, "r²SCAN": {"site_without_the_guest": {"neighbours": "8 Rh at a mean 2.57 Å and 6 Al at a mean 3.02 Å", "Voronoi_volume_A3": 13.2}, "guest_off_that_site_A": 0.33, "guest_to_neighbours_A": {"Rh": [2.25, 2.25, 2.4, 2.4], "Al": [2.81, 3.05, 3.05, 3.06, 3.27, 3.29]}, "guest_Voronoi_volume_A3": 13.1, "largest_move_of_the_host_A": 0.15, "guest_Bader_charge_e": -0.42, "segregation_energy_eV": -0.74}}], "lowest_form": {"segregation_energy_eV": {"r²SCAN": -2.04, "PBEsol": -1.83, "RPBE": -1.67}, "agreement": "The methods agree on the sign. In r²SCAN, PBEsol and RPBE the boundary binds the guest. They span 0.37 eV, or 18% of the largest."}, "cohesion": {"method": "The cell is parted at a weak cut, though not the weakest, by 13 Å of vacuum, with a dipole correction, and relaxed. The change in the work of separation is the guest's energy on the faces less that in its lowest form at the boundary (Rice and Wang's measure), so a positive one strengthens it and a negative one embrittles it. This is ideal brittle parting, with no plasticity, and it matters only as far as the guest gathers there. r²SCAN relaxed 4 of the potential's forms on the faces.", "lab_check": "Too few measurements could be compared to pass or fail our changes to cohesion in conducting compounds. r²SCAN had the right sign for 0 of 2 guests that mechanical tests find to strengthen NiAl's boundaries, or for 2 of 2 with the guest left where the cut finds it. No other compound was checked.", "with_the_guest_in_its_lowest_form_on_or_just_under_either_face": {"form": "0.8 Å beneath the outermost plane of a face that ends in Al, though open to the vacuum, with one Al site left empty 2.9 Å away", "r²SCAN": {"site_without_the_guest": {"neighbours": "4 Rh at a mean 2.49 Å and 3 Al at a mean 2.90 Å"}, "guest_off_that_site_A": 2.93, "guest_to_neighbours_A": {"Rh": [2.35, 2.35, 2.48, 2.48], "Al": [2.88, 3.12]}, "largest_move_of_the_host_A": 0.14, "guest_Bader_charge_e": -0.49, "change_in_work_function_eV": 0.09, "segregation_energy_eV": -4.4}, "change_in_work_of_separation_eV_per_guest": {"r²SCAN": -2.37, "PBEsol": -2.1, "RPBE": -2.21}, "at_this_coverage": {"r²SCAN": {"J_m2": -0.45, "percent_of_the_clean_work": -12.9}}, "agreement": "The methods agree on the sign. In r²SCAN, PBEsol and RPBE it lowers the work of this parting, which may not be the easiest. They span 0.27 eV, or 11% of the largest."}, "with_the_guest_left_where_that_cut_finds_it": {"form": "in place of Al, in the outermost plane of a face that ends in Al", "r²SCAN": {"site_without_the_guest": {"neighbours": "4 Rh at a mean 2.49 Å and 3 Al at a mean 2.90 Å"}, "guest_to_neighbours_A": {"Rh": [2.41, 2.41, 2.48, 2.48], "Al": [2.84, 3.05, 3.05]}, "largest_move_of_the_host_A": 0.08, "guest_Bader_charge_e": -0.57, "change_in_work_function_eV": 0.03, "segregation_energy_eV": -4.13}, "change_in_work_of_separation_eV_per_guest": {"r²SCAN": -2.1, "PBEsol": -1.87, "RPBE": -1.96}, "at_this_coverage": {"r²SCAN": {"J_m2": -0.4, "percent_of_the_clean_work": -11.4}}, "agreement": "The methods agree on the sign. In r²SCAN, PBEsol and RPBE it lowers the work of this parting, which isn't the easiest. They span 0.23 eV, or 11% of the largest."}}, "structure": {"about": "The lowest form at the boundary, relaxed in r²SCAN, in Å, from the guest outwards. The boundary is normal to z.", "cell": [[8.936, 0.0, 0.0], [0.0, 9.419, 0.0], [0.0, 0.0, 25.427]], "atoms": "S 0.00 0.00 0.00; Rh -1.47 -1.66 -0.79; Rh 1.48 -1.66 -0.79; Al 0.01 0.37 2.37; Rh -1.43 1.11 -1.70; Rh 1.43 1.12 -1.70; Al 0.00 -0.81 -2.74; Al 0.00 -2.68 1.35; Al 3.02 0.26 0.03; Al -3.02 0.25 0.03; Al 0.00 3.05 -0.59; Rh -1.55 2.27 1.46; Rh 1.56 2.27 1.46; Al -2.95 0.34 2.61; Rh -1.47 -1.57 3.33; Al 2.96 0.34 2.61; Rh 1.48 -1.57 3.33; Al 0.00 -3.60 -1.75; Al -2.98 -0.77 -2.67; Al 2.99 -0.77 -2.67; Al -2.96 -2.57 1.30; Al 2.97 -2.57 1.30; Al 0.00 2.07 -3.64; Al -2.96 3.04 -0.64; Al 2.97 3.04 -0.64; Al 0.01 3.14 3.32; Rh -1.50 -4.45 0.02; Rh 1.50 -4.45 0.02; Rh -1.49 -2.66 -3.65; Rh 1.50 -2.66 -3.65; Rh -1.46 1.24 4.36; Rh 1.47 1.24 4.36; Rh -1.49 0.17 -4.57; Rh 1.49 0.17 -4.56; Rh -4.47 -1.68 -0.77; Rh -4.47 1.18 -1.75; Rh -1.48 3.91 -2.70; Al -2.98 -3.59 -1.75; Rh 1.49 3.91 -2.70; Al 2.99 -3.59 -1.75; Rh -4.46 2.02 1.32; Al -2.96 2.06 -3.62; Al 2.96 2.06 -3.62; Al 0.00 -0.69 5.24; Rh -1.50 -4.38 2.61; Rh 1.51 -4.38 2.61; Al -3.00 3.14 3.32; Al 3.01 3.14 3.32; Al 0.00 -3.48 4.35; Al 0.00 -1.72 -5.54; Rh -4.46 -1.59 3.37; Al -2.97 -0.70 5.26; Al 2.97 -0.70 5.26; Rh -4.47 -4.46 0.03; Al -2.97 -3.48 4.35; Al 2.98 -3.48 4.36; Rh -4.47 -2.66 -3.65; Rh -4.46 1.25 4.37; Rh -4.47 0.18 -4.55; Al 0.00 -4.56 -4.56; Rh -1.49 2.98 -5.54; Rh 1.49 2.98 -5.54; Al -2.98 -1.71 -5.54; Al 2.98 -1.71 -5.54; Rh -4.47 3.93 -2.71; Al 0.00 1.08 -6.46; Al 0.00 2.15 6.25; Rh -4.46 -4.37 2.59; Rh -1.48 4.02 5.34; Rh 1.49 4.02 5.34; Rh -1.48 -2.57 6.25; Rh 1.49 -2.57 6.25; Al -2.98 -4.56 -4.56; Al 2.98 -4.56 -4.56; Al -2.98 1.09 -6.46; Al 2.98 1.09 -6.46; Al -2.96 2.15 6.25; Al 2.97 2.15 6.25; Rh -1.48 0.24 7.16; Rh 1.49 0.24 7.16; Rh -1.49 -3.61 -6.45; Rh 1.49 -3.61 -6.45; Rh -1.49 -0.76 -7.39; Rh 1.49 -0.76 -7.39; Rh -4.47 2.98 -5.54; Rh -4.46 4.02 5.34; Rh -4.46 -2.58 6.26; Al 0.00 -1.65 8.14; Al 0.00 3.94 -7.43; Rh -4.46 0.24 7.16; Al 0.00 -4.48 7.18; Rh -4.47 -3.61 -6.45; Rh -4.47 -0.76 -7.39; Rh -1.49 2.00 -8.35; Rh 1.49 2.00 -8.35; Al 0.00 -2.66 -8.35; Al -2.97 -1.65 8.14; Al 2.98 -1.65 8.14; Rh -1.49 3.04 8.16; Rh 1.49 3.04 8.16; Al -2.98 3.94 -7.43; Al 2.98 3.94 -7.43; Al -2.97 -4.48 7.18; Al 2.98 -4.48 7.18; Al 0.00 1.13 9.07; Al -2.98 -2.66 -8.35; Al 2.98 -2.66 -8.35; Al 0.00 0.14 -9.47; Al -2.97 1.13 9.06; Al 2.98 1.13 9.06; Rh -4.47 2.00 -8.35; Rh -4.46 3.04 8.16; Rh -1.49 -3.56 9.06; Rh 1.49 -3.56 9.06; Al -2.98 0.14 -9.47; Al 2.98 0.14 -9.47; Rh -1.49 -0.73 9.99; Rh 1.49 -0.73 9.99; Rh -1.49 -1.77 -10.12; Rh 1.49 -1.77 -10.12; Rh -1.49 -4.56 -9.33; Rh 1.49 -4.56 -9.33; Al 0.00 2.97 -10.11; Rh -4.46 -3.56 9.06; Al 0.00 3.98 10.05; Al -2.98 2.97 -10.11; Al 2.98 2.97 -10.11; Rh -4.46 -0.73 9.99; Rh -4.46 -1.77 -10.12; Al -2.98 3.98 10.05; Al 2.98 3.98 10.05; Rh -1.49 2.02 10.96; Rh 1.49 2.02 10.96; Al 0.00 -2.64 10.96; Rh -4.46 -4.56 -9.33; Rh -1.49 1.26 -11.41; Rh 1.49 1.26 -11.41; Al -2.98 -2.64 10.96; Al 2.98 -2.64 10.96; Al 0.00 -3.60 -11.41; Rh -4.46 2.02 10.96; Al 0.00 0.14 12.08; Rh -4.46 1.26 -11.41; Al -2.98 -3.60 -11.41; Al 2.98 -3.60 -11.41; Al -2.98 0.14 12.08; Al 2.98 0.14 12.08; Rh -1.49 -4.55 11.94; Rh 1.49 -4.55 11.94; Rh -1.49 -1.77 -12.70; Rh 1.49 -1.77 -12.70; Al 0.00 2.97 -12.71; Al -2.98 2.97 -12.71; Al 2.98 2.97 -12.71; Rh -4.47 -4.55 11.94; Rh -4.46 -1.77 -12.70"}, "run_times": ["relaxations with the learned potential PET-MAD, which propose the guest's sites, 3 runs (128 to 156 atoms): 55 to 127 s each on 16 vCPUs (AMD EPYC, Intel Xeon).", "r²SCAN relaxation, 10 runs (128 to 156 atoms): 104 to 839 s each on 8 vCPUs (AMD EPYC, Intel Xeon).", "r²SCAN single point, with a search for lower electronic states, in the DFT code, 2 runs (128 to 156 atoms): 32 to 64 s each on one H100.", "r²SCAN single point, with a search for lower electronic states, in the DFT code, 6 runs (128 to 156 atoms): 241 to 1,532 s each on 16 vCPUs (AMD EPYC, Intel Xeon).", "PBEsol stresses of the perfect crystal, for its lattice, in the DFT code (2 atoms): 10 s on 16 vCPUs (AMD EPYC).", "PBEsol single point, with a search for lower electronic states, in the DFT code (128 atoms): 90 s on 16 vCPUs (AMD EPYC).", "PBEsol single point, with a search for lower electronic states, in the DFT code, 2 runs (128 to 156 atoms): 21 to 32 s each on one H100.", "RPBE stresses of the perfect crystal, for its lattice, in the DFT code (2 atoms): 8 s on 16 vCPUs (AMD EPYC).", "RPBE single point, with a search for lower electronic states, in the DFT code (128 atoms): 100 s on 16 vCPUs (AMD EPYC).", "RPBE single point, with a search for lower electronic states, in the DFT code, 5 runs (128 to 156 atoms): 17 to 37 s each on one H200.", "PBEsol single point, with a search for lower electronic states, in the DFT code, 4 runs (156 atoms): 23 to 37 s each on one H200.", "r²SCAN relaxation, 2 runs (156 atoms): 18 to 19 s each on one H200.", "r²SCAN relaxation, 2 runs (156 atoms): 276 to 307 s each on 16 vCPUs (AMD EPYC).", "r²SCAN relaxation, 4 runs (156 atoms): 12 to 17 s each on one H100.", "r²SCAN single point, with a search for lower electronic states, in the DFT code, 2 runs (156 atoms): 58 to 64 s each on one H200.", "RPBE single point, with a search for lower electronic states, in the DFT code (156 atoms): 34 s on one H100."]}